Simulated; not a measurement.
{"formula": "ZrO2", "space_group": "P4_2/nmc", "property": "point defect", "of": {"defect": "Rh on Zr's site"}, "method": {"name": "DD-RSH-CAM supercell at one k-point, with the atoms relaxed from where r²SCAN left them after a search in PBEsol, and corrected for its size, with r²SCAN's changes of energy in a larger supercell of 144 atoms", "program": "VASP 6.6.1, with our DFT code for the band gap and the permittivities, and pydefect 0.10.1 for the correction", "known_error": "Only four levels of V to Ni in semiconductors were checked, which were 0.5 eV from measured ones on average and up to 1.2; those tests had no larger supercell, no relaxation in the hybrid and no 4d or 5d guest. This method failed a later check on impurities of many sorts, though it would have passed without the cases in Ge. It missed 6 of 24 measured levels, and we allowed at most a fifth. With each missed one put at a band edge, it was off by 19% of the gap on average, and a guess of mid-gap by 28%. That leaves out 82 more, which it hadn't settled or hadn't been run for. Of the 17 in hosts other than Ge it missed 3, and was off by 14%, against that guess's 25%."}, "notes": ["Charges from +3 to −3 were calculated, in a supercell of 60 atoms whose images lie 9.6 Å apart. There, at one mean-value k-point, away from Γ, VASP relaxed 32 defect structures with PBEsol, and then, with r²SCAN, the best at each charge that the defect held. A relaxation stops, often at its first step in the second functional, once it is predicted to gain under 4 meV more in the first or 8 meV in the second, and that gain is counted. One that runs out of steps may have up to 50 meV left. The size correction (after Kumagai and Oba) uses a static permittivity of 18 to 75 by axis.", "Where Rh has a partly filled d or f shell, its levels are less sure, since its starting structures and spins come from semilocal functionals, and a hybrid too can misplace such a shell.", "The remaining notes are on the crystal's structure and ground state.", "The gap in r²SCAN is typically 20 to 30% too narrow, by our tests."], "caution": "Some of these results are doubtful; see the notes after them.", "structure": {"origin_choice": 2, "cell": {"a": 3.601, "c": 5.228}, "sites": [["Zr", "2a", 0.75, 0.25, 0.75], ["O", "4d", 0.25, 0.25, 0.0532]], "relaxed_in": "r²SCAN", "starting_structure": "a calculated one from the Materials Project"}, "values": {"host_band_gap_eV": 6.66, "stable_charges": [3, 2, 0, -1, -3], "further_charges_may_be_stable": true, "transition_levels": [{"charges": "+3/+2", "above_valence_band_eV": 0.94, "below_conduction_band_eV": 5.72}, {"charges": "+2/0", "above_valence_band_eV": 2.26, "below_conduction_band_eV": 4.4}, {"charges": "0/-1", "above_valence_band_eV": 2.77, "below_conduction_band_eV": 3.89}, {"charges": "-1/-3", "above_valence_band_eV": 4.19, "below_conduction_band_eV": 2.47}], "capture_of_a_carrier": {"charge_before": 0, "captures": "electron", "zero_phonon_line_eV": 3.89, "relaxation_energy_eV": 0.99, "mean_phonon_energy_meV": 80, "huang_rhys_factor": 12.3, "classical_barrier_to_nonradiative_capture_eV": 2.11, "emission_peak_if_radiative_eV": 2.9, "emission_width_at_300_K_eV": 0.7}}, "ground_state": {"method": "r²SCAN", "program": "our DFT code", "energy_above_hull_meV_per_atom": 27, "magnetic_order": "none"}, "notes_on_the_results": {"notes": ["VASP then relaxed the perfect cell and seven of the defect's structures in DD-RSH-CAM, on the same lattice. The perfect cell's atoms moved by up to 0.02 Å, which gained 0.04 eV, and the defect's structures were given the same moves beforehand. The valence-band top is the perfect cell's highest level, moved by r²SCAN's step from its k-point to the true top. The gap of 6.66 eV is DD-RSH-CAM's by our DFT code on r²SCAN's structure, plus the 0.04 eV by which relaxing widened it at the cell's k-point. DD-RSH-CAM's share of exact exchange falls from 100% at short range to 20% at long range, which is the inverse of the crystal's electronic permittivity, and is half way between at 0.3 Å. Where a band edge is made of d levels whose shell isn't full, DD-RSH-CAM's gap can be far too wide: by 1 to 3 eV in the monoxides from MnO to NiO (Liu et al., 2020, J. Phys.: Condens. Matter 32, 015502). In our tests it is 0.7 eV too wide in TiO₂, whose shell is empty, and in LiCoO₂, whose cobalt has no moment, it is 6.5 eV where HSE06 gives 4.2.", "With r²SCAN, VASP also relaxed the states that are stable or nearly so in a larger supercell, of 144 atoms whose images lie 12.7 Å apart, and corrected them likewise. That changed their energies by +0.28 eV at +3, +0.09 eV at +2, +0.07 eV at +1, +0.03 eV at 0, +0.07 eV at −1, +0.13 eV at −2 and +0.19 eV at −3. DD-RSH-CAM wasn't run in that cell, and its energies at those charges are given the same changes. A still larger cell might move a level by up to as much again, either way.", "As the Fermi level rises through the gap, the defect's charge goes from +3 to +2, then 0, then −1, then −3. (+3/+2) lies 0.94 eV above the valence-band top and 5.72 eV below the conduction-band bottom. (+2/0) lies 2.26 eV above the valence-band top and 4.40 eV below the conduction-band bottom. It takes more than one electron at once (negative U), and there the charge +1 lies 0.58 eV higher. (0/−1) lies 2.77 eV above the valence-band top and 3.89 eV below the conduction-band bottom. (−1/−3) lies 4.19 eV above the valence-band top and 2.47 eV below the conduction-band bottom. It takes more than one electron at once, but there the charge −2 lies 0.07 eV higher, so near that a negative U isn't shown.", "Counting from the valence-band top, the study from r²SCAN's energies, in HSE06's gap of 5.7 eV, has (+3/+2) at 1.10 eV; (+2/+1) at 1.42 eV; (+1/0) at 1.71 eV; (0/−1) at 2.75 eV; (−1/−3) at 3.72 eV. That puts (+3/+2) 4.60 eV, (+2/+1) 4.29 eV, (+1/0) 3.99 eV, (0/−1) 2.96 eV and (−1/−3) 1.99 eV below HSE06's conduction-band bottom.", "At a charge of −1, it has 6 O at 2.02 to 2.12 Å, where Zr had 8 O at 2.06 to 2.41 Å (of which 2 O are now 3.03 Å away), and lies 0.4 Å off the site. At a charge of 0, with one unpaired electron and 77% of the atoms' spin on one Rh, it has 6 O at 1.94 to 2.07 Å, where Zr had 8 O at 2.06 to 2.41 Å (of which 2 O are now 2.98 Å away), and lies 0.3 Å off the site. At a charge of −3, it has 4 O at 2.00 to 2.05 Å, where Zr had 8 O at 2.06 to 2.41 Å (of which 4 O are now 3.18 to 3.52 Å away), and lies 1.3 Å off the site. At a charge of +2, with one unpaired electron and 86% of the atoms' spin on one Rh, it has 6 O at 1.90 to 2.04 Å, where Zr had 8 O at 2.06 to 2.41 Å (of which 2 O are now 2.78 to 2.96 Å away), and lies 0.3 Å off the site, and one O atom has moved 1.3 Å off its site, and two O have formed a bond of 1.41 Å. At a charge of +3, it has 7 O at 1.95 to 2.07 Å, where Zr had 8 O at 2.06 to 2.41 Å (of which 1 O is now 2.81 Å away), and lies 0.3 Å off the site, and one O atom has moved 1.4 Å off its site, and two O have formed a bond of 1.42 Å.", "The defect's own relaxation in DD-RSH-CAM gained 0.10 eV at +3, 0.20 eV at +2, 0.05 eV at +1, 0.03 eV at 0, 0.03 eV at −1, 0.03 eV at −2 and 0.06 eV at −3.", "At a charge of 0 the defect can capture an electron from the conduction-band bottom, which frees 3.89 eV. The atoms then move, by 1.6 amu^½ Å in mass-weighted distance, and give 0.99 eV to phonons, so the emission peaks at 2.90 eV. Of that relaxation, 0.39 eV is the correction for the cell's size, mostly for the ions' polarisation beyond it. The motion and its forces are only those within the cell. By the forces that set off that motion, the phonons' mean energy is 80 meV, and so the Huang–Rhys factor is 12. That makes the band 0.67 eV wide at half its height in the cold, and 0.70 eV at 300 K. The two states' parabolas cross 2.1 eV up, which is the classical barrier to capture without light. Any error in DD-RSH-CAM's gap passes into these energies. Stiff modes rule the phonons' mean energy, so the Huang–Rhys factor is a lower bound. This isn't the light of a transition within Rh's own d or f shells, which wasn't calculated. This hybrid's light wasn't checked against measurement.", "No charge more positive than +3 was calculated, though it may reach one, so a level may be missing. Each charge's spin was chosen at a k-point that splits degenerate levels, and in PBEsol unless another came close there, so a higher one may be the true one. Only the nearest neighbours are listed, so longer bonds may be left out.", "In r²SCAN another spin lay about as low at a charge of +2. The hybrid may not have been run with that spin, so such a charge may be more stable than it seems here.", "The functionals r²SCAN, HSE06 and DD-RSH-CAM agree that this defect can turn positive (a donor level) or negative (an acceptor level), but not on its charges: in r²SCAN it is stable at a charge of +3, +2, +1, 0, −1 and −3; in HSE06 and DD-RSH-CAM at +3, +2, 0, −1 and −3. A level counts here however deep it is, and needn't dope the crystal. Further charges may be stable in each. Of the levels that can be compared, (+3/+2) differs most: r²SCAN, HSE06 and DD-RSH-CAM put it 19%, 13% and 14% of the way up their gaps, and differ by 6% of the gap. These results aren't independent: each hybrid starts from r²SCAN's structures and spins and tries no other charge, and r²SCAN takes HSE06's band edges.", "Across a series of dopants on Zr's site in this crystal, r²SCAN, HSE06 and DD-RSH-CAM mostly agree on the trend of the levels that all three give as values. Among 11 dopants, 37 pairs of those levels have the same charges and lie at least 5% of the gap apart in some functional, and all three put 35 of these pairs in the same order. That leaves out any level that one of them doesn't settle, on which they may agree less. On whether a dopant can turn positive, negative, both or neither anywhere in the gap, they agree for 9 of the 9 whose stable charges all three give.", "The remaining notes are on the crystal's structure and ground state.", "The crystal lies 27 meV per atom above another structure of this formula, a measured one (COD 2300296) in space group P2_1/c."]}, "run_times": {"this_property": ["Our DFT code, r²SCAN DFPT permittivity and Born charges with their ground state (6 atoms, 150 k-points, further k-points of its own for the field's response): 7 s on 4 vCPUs (AMD EPYC).", "Our DFT code, RPA@r²SCAN dielectric matrix at one q-point with its ground state (6 atoms, 8 k-points, 609 empty bands, 150 eV screening cutoff): 5 s on 4 vCPUs (AMD EPYC).", "Our DFT code, DD-RSH-CAM single point (6 atoms, 72 k-points): 10 s on 16 vCPUs (AMD EPYC).", "Our DFT code, DD-RSH-CAM's screened stand-in single point with band energies (6 atoms, 72 k-points, bands at 4 k-points): 15 s on 16 vCPUs (AMD EPYC).", "Our DFT code, r²SCAN single point (6 atoms, 150 k-points): 6 s on 4 vCPUs (Intel Xeon).", "Our DFT code, HSE06 single point with band energies (6 atoms, 72 k-points, bands at 4 k-points): 11 s on 16 vCPUs (AMD EPYC).", "Our DFT code, r²SCAN single point with band energies (6 atoms, 256 k-points, bands at 4 k-points): 9 s on 4 vCPUs (Intel Xeon).", "Our DFT code, r²SCAN DFPT Γ-point phonons, permittivity and Born charges with their ground state (6 atoms, 150 k-points, further k-points of its own for the field's response): 19 s on 4 vCPUs (AMD EPYC).", "pydefect, finite-size charge corrections, 51 runs: 2 to 3 s each on 4 vCPUs, summing to 1.8 min.", "Its runs, timed or not, include those on the perfect crystal, and the semilocal search for the defect's structures."]}}